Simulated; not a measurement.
{"subject": "A step of wet etching: the Si–Ge bond of Si(GeH₃)₂(OH)–GeH₃, attacked in water by H₂O₂ with F⁻, as an oxidant, with 3 further water molecules", "context": "The cluster is a free molecule that stands for one site of SiGe, with no lattice to hold it. The etchant is met in buffered HF with H₂O₂. Clusters and etchants are crossed systematically, so this needn't be a workable etch, and one step's rate isn't a film's etch rate.", "cluster_smiles": "O[Si:1]([GeH3])([GeH3])[GeH3:2]", "etchant_smiles": "[OH:3][OH:4].[F-]", "numbered_atoms": "1 is the centre, 2 leaves it, and 3 or an atom like it attacks, and parts from 4. Protons on N, O, S and halogens are free to move, so the names are of the starting forms.", "total_charge": -1, "method": {"search": "A learned potential (OrbMol-v2), with a correction for the solvent that we fitted to DFT, searched at random for the complexes, intermediates and saddles, with protons passing directly or by way of the other molecules. It kept only paths on which the named etchant breaks the named bond, though a water may bind the centre too, and which leave the cluster's other bonds whole. So an attack by another of the molecules, on another bond or on a capping group may be faster. Most of that search ran on a quicker network that we taught to copy the potential, which then refined the lowest. All structures are closed shells, so no path by way of radicals, or of the solid's own electrons and holes, was searched.", "structures_and_vibrations": "B3LYP-D4 in PySCF, in a C-PCM continuum of water with SMD's radii (but at least 2 Å for metals), then converged the lowest candidates, followed each saddle downhill to both its ends by relaxations in short steps, and gave the vibrations, by differences of its forces. Its basis is def2-SVP on H to F, and def2-TZVP on heavier atoms without the main groups' f functions, with diffuse functions on N, chalcogens and halogens. Every structure, vibration and energy here is from DFT or beyond. ", "energies": "Final energies are single points by PySCF, in the def2-TZVPD basis with density fitting, in SMD's continuum of water at 25 °C, with SMD18's radii for Br and I and at least 2 Å for each metal. Elements past Kr have def2's scalar-relativistic core potentials, and there is no other relativity, no spin–orbit coupling and no counterpoise correction. The second continuum is C-PCM, with 1.2 times the van der Waals radii (1.32 Å for H, and at least 2.4 Å for metals) and no surface tensions. The values in a vacuum are on the same structures. There most ions with two or more negative charges don't bind their last electrons, which only the basis holds in. CCSD(T) is a composite estimate of its basis limit in a vacuum, with ωB97M-V's solvation energy added: Hartree–Fock in quadruple zeta, MP2's correlation extrapolated from triple and quadruple zeta (both by PySCF), and Psi4's DLPNO-CCSD(T) less its local MP2 in triple zeta, with its normal cut-offs, but for a tight one on pairs and looser ones on triples. The bases are jun-cc-pV(n+d)Z for H, B to F and Al to Cl, cc-pwCVnZ for the d block, and aug-cc-pwCVnZ less its highest diffuse shell for the heavier p block, with core potentials from Cu on. The d block's outer cores and the heavier p block's d shells are correlated, and other cores are frozen. On 14 small reactions of ours, the local approximation was 0.014 eV (0.6% of their mean size) from canonical CCSD(T) on average, and at most 0.04 eV (3%), and bound every complex a little too weakly.", "charges_and_bond_orders": "Charges, Wiberg's bond orders (both in intrinsic atomic orbitals) and frontier levels are ωB97M-V's in SMD. Atoms are numbered by their lines in that point's own structure, and angles are in degrees.", "free_energies": "A free energy adds to each method's energy the zero-point and thermal terms of a rigid rotor and harmonic oscillator, with Grimme's free-rotor entropy for soft modes, at 1 mol/L. Each state is the lowest arrangement that was found for it, with no symmetry number or entropy of conformers, so values are for one bond. Changes of conformer and of hydrogen bonds, the moves of protons away from an intermediate's centre or within the reactants' and products' complexes, and a metal's uptake of water are all taken to be fast.", "barriers_and_rates": "The barrier is the largest rise in free energy along the path, from the separate reactants, their complex, or any intermediate that is reached before that rise's top. B3LYP-D4, with estimated thermal terms, judges which minima off the path are so reached. But where such a minimum seemed deep enough to raise the barrier, and its way in lay within about 30 kJ/mol of that top, ωB97M-V at 25 °C settles it for all methods. Every method's barrier is along the path that is lowest by ωB97M-V, which needn't be its own lowest. Rates are Eyring's, with no tunnelling or recrossing. The continuum is that of pure water at 25 °C at every temperature, which is a rough stand-in for a hot or concentrated bath, and its own entropy is counted in the energy. Bringing molecules together costs a gas's entropy here, so a barrier from the separate reactants probably grows too fast with temperature, by roughly 15 kJ/mol in 100 K, and these rates give no reliable activation energy."}, "known_errors": "These calculations missed their check against measurements, in every method. On 31 measured rates of molecules in water, ωB97M-V's barriers are 13 kJ/mol (17%) off on average, which is over a hundredfold in rate. It orders 49 of 53 clearly different pairs of molecules' rates rightly, but its differences are about as far off as the measured ones are large. Against 19 etch rates of Si, Ge and their compounds, each taken as one site's barrier, it's 27 kJ/mol (30%) off, and orders only 16 of 21 clear pairs rightly, so it doesn't predict selectivities. Its 22 activation energies are 30 kJ/mol (51%) too low on average. No molecule tested an oxidation, fluoride's attack on Si, or any bond of Si or Ge but Si–O, and nothing tested HfO₂, ZrO₂, a low-k film or any III–V compound but AlN. For bonds of Ge, ωB97M-V rightly makes SiGe slower than Si in TMAH, but with a barrier 40 kJ/mol (46%) too high. That of Ge in H₂O₂ is 57 (83%) too high, which wrongly makes it slower than Si there, though it really etches far faster. In our oxidations by peroxides, ωB97M-V is on average 14 kJ/mol (about 12% of the barrier) above CCSD(T) at 100 highest saddles whose O–O is over 1.7 Å, by up to 49, but on average level with it at 292 shorter ones. So a barrier with a long O–O is probably too high, and its choice between two mechanisms with unlike O–O lengths is unreliable. The products' complex is the lowest oxidised form that was found, which may lie further steps beyond the last saddle. In our own tests, three new searches in place of the one, with an earlier and less thorough way of following them up, moved 102 barriers by 4 kJ/mol (6%) on average, 13 of them by over 10, and by at most 26. Converging and vibrating the structures again in a triple-zeta basis on every atom moved 21 smaller cases' barriers by 1.2 kJ/mol (1.4%) on average, and by at most 4. The forces leave out the grid's response. Adding it, on a finer grid, moved 34 structures' free energies by 0.3 kJ/mol on average (0.4% of a typical barrier), and by at most 3.", "separate_reactants": {"about": "The zero of every level is the cluster alone at 1 mol/L, and the etchant together with its waters at 1 mol/L, each in the continuum. That leaves out the coming together of F⁻ and H₂O₂ from a dilute bath, whose free energy is −6 kJ/mol by ωB97M-V at 1 mol/L, from three waters round each. The etchant's waters are arranged as in a further search, for forms with fewer hydrogen bonds, whose softer vibrations lower the free energy. ", "cluster": {"centre": "Si2", "centre's_charge": 0.64, "centre's_neighbours": [{"atoms": "Si2–Ge5", "group": "GeH₃, which leaves", "length_ang": 2.399, "bond_order": 0.94, "charge": 0.19}, {"atoms": "Si2–O1", "group": "OH", "length_ang": 1.68, "bond_order": 0.74, "charge": -0.9, "hydrogen_bonds_accepted": 0, "angle_from_the_leaving_atom": 111}, {"atoms": "Si2–Ge3", "group": "GeH₃", "length_ang": 2.399, "bond_order": 0.94, "charge": 0.19, "angle_from_the_leaving_atom": 109}, {"atoms": "Si2–Ge4", "group": "GeH₃", "length_ang": 2.391, "bond_order": 0.97, "charge": 0.22, "angle_from_the_leaving_atom": 110}], "highest_filled_eV": -9.041, "lowest_empty_eV": 0.87}, "etchant_with_its_waters": {"molecules": "H₂O₂ + F⁻ + 3 H₂O", "highest_filled_eV": -10.671, "imaginary_modes_counted_as_real_per_cm": ["10i"]}}, "mechanism": "oxidation in several steps", "lowest_path_found": [{"point": "the reactants' complex", "molecules": "Ge₃SiH₁₀O + H₂O₂ + F⁻ + 3 H₂O", "free_energy_at_25_C_kJ_per_mol": {"ωB97M-V": 21.9, "PBE0-D3(BJ)": 18.3, "r²SCAN-D4": 14.5, "LC-ωPBE-D3(BJ)": 25.3, "ωB97M-V in C-PCM": 24.6}, "energy_without_thermal_terms_by_ωB97M-V_kJ_per_mol": -59.3, "centre": "Si2", "centre's_charge": 0.62, "centre's_neighbours": [{"atoms": "Si2–Ge5", "group": "GeH₃, which leaves", "length_ang": 2.392, "bond_order": 0.97, "charge": 0.22}, {"atoms": "Si2–O1", "group": "OH", "length_ang": 1.67, "bond_order": 0.75, "charge": -0.89, "hydrogen_bonds_accepted": 1, "angle_from_the_leaving_atom": 106}, {"atoms": "Si2–Ge3", "group": "GeH₃", "length_ang": 2.399, "bond_order": 0.94, "charge": 0.18, "angle_from_the_leaving_atom": 109}, {"atoms": "Si2–Ge4", "group": "GeH₃", "length_ang": 2.399, "bond_order": 0.94, "charge": 0.2, "angle_from_the_leaving_atom": 109}], "imaginary_modes_counted_as_real_per_cm": ["22i"]}, {"point": "saddle 1", "what": "Between the two ends of its descents, Si2–O6 forms and H22 moves from O6 to F8.", "unstable_mode_per_cm": "123i", "that_mode_mostly_changes": ["Si2–O6", "O6–H22"], "free_energy_at_25_C_kJ_per_mol": {"ωB97M-V": 76.3, "PBE0-D3(BJ)": 77.0, "r²SCAN-D4": 65.3, "LC-ωPBE-D3(BJ)": 88.0, "ωB97M-V in C-PCM": 59.2}, "energy_without_thermal_terms_by_ωB97M-V_kJ_per_mol": 1.2, "centre": "Si2", "centre's_charge": 0.75, "centre's_neighbours": [{"atoms": "Si2–Ge5", "group": "GeH₃, which leaves", "length_ang": 2.4, "bond_order": 0.92, "charge": 0.17}, {"atoms": "Si2–O1", "group": "OH", "length_ang": 1.67, "bond_order": 0.75, "charge": -0.91, "hydrogen_bonds_accepted": 0, "angle_from_the_leaving_atom": 119}, {"atoms": "Si2–Ge3", "group": "GeH₃", "length_ang": 2.459, "bond_order": 0.84, "charge": 0.09, "angle_from_the_leaving_atom": 97}, {"atoms": "Si2–Ge4", "group": "GeH₃", "length_ang": 2.405, "bond_order": 0.91, "charge": 0.17, "angle_from_the_leaving_atom": 119}, {"atoms": "Si2–O6", "group": "O(O)", "length_ang": 2.284, "bond_order": 0.2, "charge": -0.47, "hydrogen_bonds_accepted": 2, "angle_from_the_leaving_atom": 85}], "other_changing_bonds": [{"atoms": "O6–H22", "length_ang": 1.296, "bond_order": 0.35}, {"atoms": "F8–H22", "length_ang": 1.075, "bond_order": 0.48}]}, {"point": "intermediate 1", "what": "an adduct", "molecules": "Ge₃SiH₁₁O₃⁻ + HF + 3 H₂O", "free_energy_at_25_C_kJ_per_mol": {"ωB97M-V": 68.4, "PBE0-D3(BJ)": 65.9, "r²SCAN-D4": 55.5, "LC-ωPBE-D3(BJ)": 81.6, "ωB97M-V in C-PCM": 49.9}, "energy_without_thermal_terms_by_ωB97M-V_kJ_per_mol": -10.5, "centre": "Si2", "centre's_charge": 0.82, "centre's_neighbours": [{"atoms": "Si2–Ge5", "group": "GeH₃, which leaves", "length_ang": 2.401, "bond_order": 0.91, "charge": 0.16}, {"atoms": "Si2–O1", "group": "OH", "length_ang": 1.706, "bond_order": 0.67, "charge": -0.87, "hydrogen_bonds_accepted": 1, "angle_from_the_leaving_atom": 116}, {"atoms": "Si2–Ge3", "group": "GeH₃", "length_ang": 2.503, "bond_order": 0.77, "charge": 0.04, "angle_from_the_leaving_atom": 95}, {"atoms": "Si2–Ge4", "group": "GeH₃", "length_ang": 2.426, "bond_order": 0.87, "charge": 0.15, "angle_from_the_leaving_atom": 115}, {"atoms": "Si2–O6", "group": "O(O)", "length_ang": 1.912, "bond_order": 0.39, "charge": -0.51, "hydrogen_bonds_accepted": 1, "angle_from_the_leaving_atom": 95}]}, {"point": "saddle 2", "what": "Between the two ends of its descents, Ge5–O7 forms, Si2–Ge5 breaks, O6–O7 breaks and H24 moves from F8 to O6.", "unstable_mode_per_cm": "515i", "that_mode_mostly_changes": ["O6–O7", "O6–H24", "F8–H24", "Ge5–O7"], "free_energy_at_25_C_kJ_per_mol": {"ωB97M-V": 96.1, "PBE0-D3(BJ)": 84.9, "r²SCAN-D4": 48.6, "LC-ωPBE-D3(BJ)": 125.3, "ωB97M-V in C-PCM": 76.3}, "energy_without_thermal_terms_by_ωB97M-V_kJ_per_mol": 23.8, "centre": "Si2", "centre's_charge": 0.92, "centre's_neighbours": [{"atoms": "Si2–Ge5", "group": "GeH₃, which leaves", "length_ang": 2.494, "bond_order": 0.72, "charge": 0.15}, {"atoms": "Si2–O1", "group": "OH", "length_ang": 1.691, "bond_order": 0.7, "charge": -0.91, "hydrogen_bonds_accepted": 0, "angle_from_the_leaving_atom": 129}, {"atoms": "Si2–Ge3", "group": "GeH₃", "length_ang": 2.411, "bond_order": 0.88, "charge": 0.13, "angle_from_the_leaving_atom": 115}, {"atoms": "Si2–Ge4", "group": "GeH₃", "length_ang": 2.501, "bond_order": 0.75, "charge": 0.04, "angle_from_the_leaving_atom": 89}, {"atoms": "Si2–O7", "group": "O(O)", "length_ang": 1.784, "bond_order": 0.51, "charge": -0.55, "hydrogen_bonds_accepted": 1, "angle_from_the_leaving_atom": 74}], "other_changing_bonds": [{"atoms": "Ge5–O7", "length_ang": 2.626, "bond_order": 0.14}, {"atoms": "O6–O7", "length_ang": 1.622, "bond_order": 0.81}, {"atoms": "O6–H24", "length_ang": 1.283, "bond_order": 0.35}, {"atoms": "F8–H24", "length_ang": 1.081, "bond_order": 0.47}]}, {"point": "the products' complex", "molecules": "Ge₃SiH₁₀O₂ + F⁻ + 4 H₂O", "free_energy_at_25_C_kJ_per_mol": {"ωB97M-V": -416.0, "PBE0-D3(BJ)": -399.4, "r²SCAN-D4": -412.3, "LC-ωPBE-D3(BJ)": -406.9, "ωB97M-V in C-PCM": -415.8}, "energy_without_thermal_terms_by_ωB97M-V_kJ_per_mol": -500.8, "centre": "Si2", "centre's_charge": 1.14, "centre's_neighbours": [{"atoms": "Si2–Ge5", "group": "GeH₃(O), which leaves", "length_ang": 3.186, "bond_order": 0, "charge": 0.81}, {"atoms": "Si2–O1", "group": "OH", "length_ang": 1.641, "bond_order": 0.8, "charge": -0.95, "hydrogen_bonds_accepted": 0}, {"atoms": "Si2–Ge3", "group": "GeH₃", "length_ang": 2.399, "bond_order": 0.9, "charge": 0.15}, {"atoms": "Si2–Ge4", "group": "GeH₃", "length_ang": 2.399, "bond_order": 0.91, "charge": 0.15}, {"atoms": "Si2–O7", "group": "O(Ge)", "length_ang": 1.654, "bond_order": 0.75, "charge": -0.95, "hydrogen_bonds_accepted": 1}]}], "barrier": {"at_25_C_kJ_per_mol": {"ωB97M-V": 96.1, "PBE0-D3(BJ)": 84.9, "r²SCAN-D4": 65.3, "LC-ωPBE-D3(BJ)": 125.3, "ωB97M-V in C-PCM": 76.3}, "range_over_the_methods_kJ_per_mol": 60.0, "that_range_as_percent_of_ωB97M-V's_barrier": 62, "by_ωB97M-V_it_runs": "from the separate reactants to saddle 2", "its_parts_by_ωB97M-V_kJ_per_mol": {"energy_in_a_vacuum": -67.3, "the_continuum": 91.1, "zero_point_energy": 2.3, "thermal_enthalpy": -6.9, "minus_T_times_entropy": 76.9}, "the_same_rise_by_the_structures'_B3LYP-D4_kJ_per_mol": 88.1}, "rates": [{"celsius": 25, "barrier_by_ωB97M-V_kJ_per_mol": 96.1, "log10_of_the_rate_per_second_with_1_mol_per_L_of_etchant_with_its_parts_together": {"ωB97M-V": -4.0, "PBE0-D3(BJ)": -2.1, "r²SCAN-D4": 1.4, "LC-ωPBE-D3(BJ)": -9.2, "ωB97M-V in C-PCM": -0.6}}, {"celsius": 80, "barrier_by_ωB97M-V_kJ_per_mol": 109.6, "log10_of_the_rate_per_second_with_1_mol_per_L_of_etchant_with_its_parts_together": {"ωB97M-V": -3.3, "PBE0-D3(BJ)": -1.7, "r²SCAN-D4": 1.2, "LC-ωPBE-D3(BJ)": -7.7, "ωB97M-V in C-PCM": -0.4}}], "another_path": {"mechanism": "oxidation in several steps", "points": ["the reactants' complex", {"point": "saddle 3", "what": "Between the two ends of its descents, Si2–F8 forms.", "unstable_mode_per_cm": "97i", "that_mode_mostly_changes": ["Si2–F8"], "free_energy_at_25_C_kJ_per_mol": {"ωB97M-V": 56.3, "PBE0-D3(BJ)": 59.1, "r²SCAN-D4": 50.4, "LC-ωPBE-D3(BJ)": 67.7, "ωB97M-V in C-PCM": 46.5}, "energy_without_thermal_terms_by_ωB97M-V_kJ_per_mol": -28.4, "centre": "Si2", "centre's_charge": 0.72, "centre's_neighbours": [{"atoms": "Si2–Ge5", "group": "GeH₃, which leaves", "length_ang": 2.391, "bond_order": 0.94, "charge": 0.18}, {"atoms": "Si2–O1", "group": "OH", "length_ang": 1.684, "bond_order": 0.72, "charge": -0.87, "hydrogen_bonds_accepted": 1, "angle_from_the_leaving_atom": 116}, {"atoms": "Si2–Ge3", "group": "GeH₃", "length_ang": 2.433, "bond_order": 0.88, "charge": 0.11, "angle_from_the_leaving_atom": 100}, {"atoms": "Si2–Ge4", "group": "GeH₃", "length_ang": 2.39, "bond_order": 0.94, "charge": 0.22, "angle_from_the_leaving_atom": 117}, {"atoms": "Si2–F8", "group": "F", "length_ang": 2.326, "bond_order": 0.14, "charge": -0.71, "hydrogen_bonds_accepted": 1, "angle_from_the_leaving_atom": 84}]}, {"point": "intermediate 2", "what": "an adduct", "molecules": "Ge₃SiH₁₀OF⁻ + H₂O₂ + 3 H₂O", "free_energy_at_25_C_kJ_per_mol": {"ωB97M-V": 36.3, "PBE0-D3(BJ)": 40.1, "r²SCAN-D4": 31.0, "LC-ωPBE-D3(BJ)": 52.5, "ωB97M-V in C-PCM": 24.0}, "energy_without_thermal_terms_by_ωB97M-V_kJ_per_mol": -47.3, "centre": "Si2", "centre's_charge": 0.9, "centre's_neighbours": [{"atoms": "Si2–Ge5", "group": "GeH₃, which leaves", "length_ang": 2.407, "bond_order": 0.9, "charge": 0.16}, {"atoms": "Si2–O1", "group": "OH", "length_ang": 1.699, "bond_order": 0.69, "charge": -0.88, "hydrogen_bonds_accepted": 1, "angle_from_the_leaving_atom": 123}, {"atoms": "Si2–Ge3", "group": "GeH₃", "length_ang": 2.407, "bond_order": 0.9, "charge": 0.13, "angle_from_the_leaving_atom": 118}, {"atoms": "Si2–Ge4", "group": "GeH₃", "length_ang": 2.541, "bond_order": 0.73, "charge": -0.01, "angle_from_the_leaving_atom": 91}, {"atoms": "Si2–F8", "group": "F", "length_ang": 1.813, "bond_order": 0.37, "charge": -0.64, "hydrogen_bonds_accepted": 1, "angle_from_the_leaving_atom": 90}]}, {"point": "held point 1", "what": "No lower saddle was found for this part, in which Si2–Ge5 breaks. In its place this is the structure relaxed with Si2–Ge5 held apart, from which DFT falls to the bonded side when it's let go.", "force_left_on_that_bond_eV_per_ang": 0.09, "free_energy_at_25_C_kJ_per_mol": {"ωB97M-V": 58.0, "PBE0-D3(BJ)": 67.3, "r²SCAN-D4": 61.3, "LC-ωPBE-D3(BJ)": 89.2, "ωB97M-V in C-PCM": 51.2}, "energy_without_thermal_terms_by_ωB97M-V_kJ_per_mol": -22.3, "centre": "Si2", "centre's_charge": 1.14, "centre's_neighbours": [{"atoms": "Si2–Ge5", "group": "GeH₃, which leaves", "length_ang": 3.907, "bond_order": 0.05, "charge": -0.38}, {"atoms": "Si2–O1", "group": "OH", "length_ang": 1.649, "bond_order": 0.78, "charge": -0.89, "hydrogen_bonds_accepted": 1, "angle_from_the_leaving_atom": 90}, {"atoms": "Si2–Ge3", "group": "GeH₃", "length_ang": 2.401, "bond_order": 0.92, "charge": 0.16, "angle_from_the_leaving_atom": 69}, {"atoms": "Si2–Ge4", "group": "GeH₃", "length_ang": 2.392, "bond_order": 0.94, "charge": 0.2, "angle_from_the_leaving_atom": 72}, {"atoms": "Si2–F8", "group": "F", "length_ang": 1.663, "bond_order": 0.56, "charge": -0.59, "hydrogen_bonds_accepted": 1, "angle_from_the_leaving_atom": 166}]}, {"point": "intermediate 3", "what": "an intermediate with the bond broken and a new group on the centre", "molecules": "Ge₂SiH₇OF + H₂O₂ + GeH₃⁻ + 3 H₂O", "free_energy_at_25_C_kJ_per_mol": {"ωB97M-V": 45.9, "PBE0-D3(BJ)": 55.3, "r²SCAN-D4": 45.9, "LC-ωPBE-D3(BJ)": 73.8, "ωB97M-V in C-PCM": 37.4}, "energy_without_thermal_terms_by_ωB97M-V_kJ_per_mol": -32.4, "centre": "Si2", "centre's_charge": 1.17, "centre's_neighbours": [{"atoms": "Si2–Ge5", "group": "GeH₃, which leaves", "length_ang": 4.275, "bond_order": 0, "charge": -0.37}, {"atoms": "Si2–O1", "group": "OH", "length_ang": 1.647, "bond_order": 0.78, "charge": -0.89, "hydrogen_bonds_accepted": 1, "angle_from_the_leaving_atom": 90}, {"atoms": "Si2–Ge3", "group": "GeH₃", "length_ang": 2.4, "bond_order": 0.92, "charge": 0.16, "angle_from_the_leaving_atom": 70}, {"atoms": "Si2–Ge4", "group": "GeH₃", "length_ang": 2.395, "bond_order": 0.94, "charge": 0.19, "angle_from_the_leaving_atom": 68}, {"atoms": "Si2–F8", "group": "F", "length_ang": 1.647, "bond_order": 0.59, "charge": -0.6, "hydrogen_bonds_accepted": 0, "angle_from_the_leaving_atom": 163}]}, {"point": "saddle 4", "what": "Between the two ends of its descents, Ge5–O6 forms and O6–O7 breaks.", "unstable_mode_per_cm": "503i", "that_mode_mostly_changes": ["O6–O7", "Ge5–O6"], "free_energy_at_25_C_kJ_per_mol": {"ωB97M-V": 96.5, "PBE0-D3(BJ)": 97.1, "r²SCAN-D4": 63.5, "LC-ωPBE-D3(BJ)": 141.2, "ωB97M-V in C-PCM": 90.8}, "energy_without_thermal_terms_by_ωB97M-V_kJ_per_mol": 23.3, "centre": "Si2", "centre's_charge": 1.18, "centre's_neighbours": [{"atoms": "Si2–Ge5", "group": "GeH₃, which leaves", "length_ang": 4.656, "bond_order": 0, "charge": -0.34}, {"atoms": "Si2–O1", "group": "OH", "length_ang": 1.638, "bond_order": 0.8, "charge": -0.9, "hydrogen_bonds_accepted": 1, "angle_from_the_leaving_atom": 73}, {"atoms": "Si2–Ge3", "group": "GeH₃", "length_ang": 2.394, "bond_order": 0.93, "charge": 0.17, "angle_from_the_leaving_atom": 87}, {"atoms": "Si2–Ge4", "group": "GeH₃", "length_ang": 2.402, "bond_order": 0.93, "charge": 0.16, "angle_from_the_leaving_atom": 63}, {"atoms": "Si2–F8", "group": "F", "length_ang": 1.644, "bond_order": 0.59, "charge": -0.6, "hydrogen_bonds_accepted": 0, "angle_from_the_leaving_atom": 167}], "other_changing_bonds": [{"atoms": "Ge5–O6", "length_ang": 2.811, "bond_order": 0.16}, {"atoms": "O6–O7", "length_ang": 1.612, "bond_order": 0.87}]}, "the products' complex"], "barrier_at_25_C_kJ_per_mol": {"ωB97M-V": 96.5, "PBE0-D3(BJ)": 97.1, "r²SCAN-D4": 63.5, "LC-ωPBE-D3(BJ)": 141.2, "ωB97M-V in C-PCM": 90.8}}, "net_reaction": {"about": "That bond's reaction with the neutral reagent, between separate molecules in the continuum with no explicit water, each at 1 mol/L but for water, which is pure. The path's own products may differ from these, as by taking up water. Against eight measured equilibria, ωB97M-V's net reactions are 28 kJ/mol (109%) too favourable for the four in which HF replaces a borate's OH, and 6 (47%) off on average for the rest.", "smiles": "OO + O[Si]([GeH3])([GeH3])[GeH3] >> O + O[Si]([GeH3])([GeH3])[O][GeH3]", "free_energy_at_25_C_kJ_per_mol": {"ωB97M-V": -446.1, "PBE0-D3(BJ)": -423.2, "r²SCAN-D4": -434.9, "LC-ωPBE-D3(BJ)": -439.2, "CCSD(T)": -451.6, "ωB97M-V in C-PCM": -443.7}, "energy_without_thermal_terms_by_ωB97M-V_kJ_per_mol": -460.7}, "other_saddles_or_held_points": {"about": "These are the structures' own B3LYP-D4 energies, with no thermal terms, above the reactants' complex. None is on the paths above.", "list": [{"between": ["the reactants' complex", "the products' complex"], "is_a_saddle": true, "energy_kJ_per_mol": 93.1, "changing_bonds_ang": ["Si–Ge 2.53", "Ge–O 2.60", "O–O 1.70", "O–H 1.42", "F–H 1.02"]}]}, "starts_in_the_search": 7843, "series": ["Si–GeH₃, with OH or GeH₃ on the centre, in which what changes is the number of GeH₃ groups on the centre", "Si(OH)–GeH₃, with SiH₃ or GeH₃ on the centre, in which what changes is the number of GeH₃ groups on the centre", "M(OH) with three M′H₃ groups, one of which leaves, in which what changes is the elements M and M′", "Si(GeH₃)₂(OH)–GeH₃ with each etchant"], "structures_ang": {"the separate cluster": ["O -1.601 1.310 -0.637", "Si -0.357 0.302 -0.127", "Ge -1.096 -1.977 -0.010", "Ge 0.245 1.088 2.049", "Ge 1.526 0.444 -1.608", "H -1.980 1.153 -1.516", "H -2.286 -2.132 0.962", "H -1.546 -2.491 -1.396", "H 0.051 -2.884 0.485", "H -0.954 1.015 3.019", "H 0.738 2.549 1.998", "H 1.381 0.213 2.617", "H 2.654 -0.492 -1.122", "H 1.140 0.020 -3.042", "H 2.087 1.881 -1.673"], "the reactants' complex": ["O -0.138 0.449 0.993", "Si -1.396 0.075 -0.040", "Ge -0.643 -1.098 -1.993", "Ge -2.562 2.053 -0.732", "Ge -2.883 -1.330 1.199", "O 1.225 -2.447 1.377", "O 1.122 -1.445 2.411", "F 2.060 1.266 0.046", "O 3.220 0.560 2.391", "O 1.320 2.708 -2.035", "O 2.777 -1.213 -0.446", "H 0.353 2.731 -1.981", "H -0.103 -2.503 -1.654", "H -1.829 -1.271 -2.967", "H 0.469 -0.327 -2.736", "H -3.804 1.673 -1.567", "H -3.038 2.881 0.482", "H -1.681 2.976 -1.606", "H -3.404 -0.618 2.466", "H -4.101 -1.706 0.328", "H -2.184 -2.635 1.636", "H 1.829 -2.019 0.703", "H 2.649 -0.221 2.530", "H 2.874 0.926 1.546", "H 0.714 0.827 0.599", "H 1.599 2.169 -1.253", "H 0.551 -0.750 1.980", "H 2.524 -0.257 -0.341", "H 2.481 -1.457 -1.336"], "saddle 1": ["O -0.092 -1.422 0.775", "Si 0.671 0.013 1.158", "Ge 2.170 -1.036 2.801", "Ge 2.411 0.862 -0.269", "Ge -0.419 1.527 2.668", "O -0.663 0.948 -0.443", "O -2.091 0.910 -0.161", "F -0.358 3.262 -0.852", "O -2.335 -1.700 -0.822", "O -1.538 -2.160 -3.358", "O -0.263 0.190 -3.008", "H -0.856 -1.446 0.157", "H 1.435 -1.593 4.056", "H 3.256 -0.083 3.377", "H 2.968 -2.252 2.246", "H 3.396 -0.287 -0.597", "H 3.222 1.918 0.522", "H 2.011 1.507 -1.614", "H -1.071 2.785 2.054", "H 0.603 2.018 3.725", "H -1.523 0.782 3.460", "H -0.480 2.213 -0.651", "H -2.327 -0.010 -0.436", "H -2.148 -1.959 -1.762", "H -3.013 -2.307 -0.490", "H -1.033 -1.305 -3.331", "H -2.218 -2.034 -4.037", "H 0.700 0.215 -3.113", "H -0.416 0.443 -2.056"], "intermediate 1": ["O -0.346 -1.522 0.489", "Si 0.074 0.049 1.006", "Ge 2.131 -0.927 2.045", "Ge 1.368 1.733 -0.167", "Ge -0.902 0.782 3.073", "O -1.330 0.726 -0.101", "O -2.518 -0.121 -0.231", "F -2.307 2.933 0.131", "O 1.271 -2.489 -1.486", "O -2.346 -0.531 -2.861", "O 0.351 -0.606 -3.260", "H -1.248 -1.534 0.109", "H 3.216 -1.407 1.027", "H 1.892 -2.189 2.934", "H 2.923 0.038 2.982", "H 2.491 2.267 0.758", "H 0.637 2.974 -0.739", "H 2.095 1.076 -1.372", "H -2.347 1.329 2.951", "H -0.054 1.912 3.709", "H -0.949 -0.354 4.128", "H -1.873 2.021 0.051", "H -2.531 -0.260 -1.223", "H 0.708 -2.204 -0.724", "H 2.179 -2.313 -1.196", "H -1.367 -0.536 -3.031", "H -2.691 0.203 -3.393", "H 0.741 0.231 -2.964", "H 0.731 -1.284 -2.645"], "saddle 2": ["O -0.002 0.878 -2.124", "Si -0.921 -0.177 -1.175", "Ge -3.083 0.639 -0.488", "Ge -1.720 -1.288 -3.269", "Ge -0.288 -2.410 -0.264", "O -0.008 1.682 0.829", "O -0.069 0.130 0.362", "F 1.730 2.523 -0.526", "O 2.715 -0.092 0.282", "O 0.698 1.236 3.340", "O 3.146 0.110 2.972", "H 0.634 1.462 -1.669", "H -3.554 1.833 -1.360", "H -3.197 1.110 0.985", "H -4.166 -0.456 -0.677", "H -2.663 -2.512 -3.068", "H -2.536 -0.332 -4.195", "H -0.583 -1.828 -4.190", "H 0.450 -2.614 1.082", "H -1.628 -3.185 -0.152", "H 0.553 -3.142 -1.343", "H 0.261 1.544 1.790", "H 2.842 0.801 -0.083", "H 0.966 2.173 0.153", "H 1.734 -0.165 0.317", "H 1.603 0.830 3.293", "H 0.805 2.046 3.861", "H 3.064 -0.008 1.990", "H 3.218 -0.788 3.329"], "the products' complex": ["O -0.179 0.984 -1.947", "Si -1.178 -0.092 -1.215", "Ge -2.988 0.979 -0.061", "Ge -2.009 -1.499 -2.972", "Ge 0.850 -2.340 -0.223", "O 0.216 2.821 1.878", "O -0.382 -0.991 -0.078", "F 1.254 2.475 -0.533", "O 3.091 0.806 0.195", "O -0.189 0.088 2.510", "O 2.570 -0.086 2.721", "H 0.381 1.611 -1.372", "H -4.015 1.531 -1.077", "H -2.538 2.160 0.825", "H -3.740 -0.026 0.842", "H -2.956 -2.588 -2.422", "H -2.805 -0.678 -4.011", "H -0.866 -2.216 -3.727", "H 1.955 -1.845 -1.167", "H 1.334 -2.557 1.212", "H 0.091 -3.546 -0.797", "H 0.003 1.898 2.138", "H 2.386 1.452 -0.100", "H 0.595 2.726 0.969", "H 3.027 0.064 -0.424", "H -0.335 -0.300 1.621", "H 0.779 -0.034 2.658", "H 2.782 0.214 1.799", "H 2.869 -1.007 2.758"], "saddle 3": ["O 1.327 -0.511 0.296", "Si 0.130 -0.115 1.413", "Ge -0.168 -2.359 2.305", "Ge 0.757 1.143 3.346", "Ge -2.053 0.271 0.519", "O 1.988 1.183 -1.904", "O 1.115 2.333 -1.786", "F 0.568 2.016 0.591", "O 0.599 -2.449 -1.532", "O 0.516 -0.458 -3.440", "O -1.283 1.650 -3.051", "H 0.412 -1.211 -2.811", "H 1.143 -2.984 2.857", "H -1.168 -2.386 3.493", "H -0.716 -3.393 1.282", "H 0.682 0.306 4.651", "H -0.141 2.381 3.564", "H 2.216 1.639 3.222", "H -3.123 -0.052 1.593", "H -2.345 1.696 -0.001", "H -2.312 -0.703 -0.658", "H 1.476 0.574 -2.515", "H -0.227 -2.834 -1.201", "H 0.881 -1.823 -0.823", "H 1.603 0.201 -0.322", "H -0.301 0.081 -3.359", "H 0.849 2.266 -0.792", "H -1.949 1.559 -2.352", "H -0.479 1.978 -2.585"], "intermediate 2": ["O -0.249 0.890 1.091", "Si -1.249 0.116 -0.044", "Ge -0.318 -0.577 -2.153", "Ge -1.781 2.423 -0.966", "Ge -3.580 -0.331 0.351", "O 3.537 -0.995 -0.060", "O 3.476 -0.030 1.010", "F -0.821 -1.476 0.711", "O 2.017 1.942 -0.030", "O 1.399 -0.506 2.829", "O 1.540 -2.714 0.461", "H 0.225 0.298 1.725", "H 0.010 -2.085 -2.317", "H -1.267 -0.205 -3.321", "H 1.005 0.183 -2.438", "H -2.364 3.436 0.078", "H -0.571 3.221 -1.559", "H -2.828 2.496 -2.127", "H -3.940 -1.767 0.817", "H -4.161 0.628 1.423", "H -4.406 -0.066 -0.934", "H 2.773 -1.608 0.142", "H 2.984 0.735 0.586", "H 1.920 1.808 -0.986", "H 1.148 1.653 0.348", "H 1.207 -1.454 2.885", "H 2.184 -0.447 2.237", "H 0.667 -2.265 0.546", "H 1.444 -3.303 -0.302"], "held point 1": ["O -1.256 -0.581 -0.696", "Si -0.205 -1.497 0.184", "Ge 1.124 -0.208 1.712", "Ge 0.837 -3.115 -1.238", "Ge 2.790 0.225 -1.643", "O -0.740 1.168 -2.697", "O -0.146 2.291 -2.024", "F -1.180 -2.389 1.194", "O -1.059 2.968 0.529", "O -2.588 -0.603 3.053", "O -2.858 0.910 0.725", "H -1.915 -0.012 -0.172", "H 1.320 1.245 1.240", "H 0.430 -0.160 3.098", "H 2.510 -0.852 1.909", "H 2.300 -3.353 -0.825", "H 0.076 -4.459 -1.092", "H 0.781 -2.699 -2.718", "H 2.349 1.730 -2.067", "H 3.635 0.024 -2.997", "H 4.050 0.775 -0.812", "H -0.884 0.511 -1.963", "H 0.820 2.062 -2.010", "H -0.324 2.755 1.125", "H -0.729 2.710 -0.363", "H -1.839 -0.244 3.554", "H -2.218 -1.386 2.610", "H -2.272 1.704 0.774", "H -2.810 0.479 1.609"], "intermediate 3": ["O -1.229 -0.979 0.089", "Si 0.057 -1.793 0.717", "Ge 1.385 -0.421 2.172", "Ge 1.061 -3.018 -1.080", "Ge 2.720 0.626 -1.592", "O -1.142 0.696 -2.042", "O -0.320 1.784 -1.575", "F -0.562 -2.938 1.727", "O -0.779 2.643 1.017", "O -3.753 1.486 -1.074", "O -2.623 0.754 1.474", "H -1.779 -0.379 0.682", "H 1.710 0.947 1.549", "H 0.600 -0.187 3.483", "H 2.706 -1.133 2.522", "H 2.466 -3.513 -0.692", "H 0.177 -4.253 -1.369", "H 1.153 -2.170 -2.359", "H 3.915 1.543 -1.052", "H 3.538 0.033 -2.831", "H 3.027 -0.597 -0.616", "H -1.121 0.049 -1.287", "H 0.638 1.423 -1.650", "H 0.041 2.454 1.499", "H -0.602 2.333 0.096", "H -2.911 1.283 -1.529", "H -3.565 1.247 -0.145", "H -2.843 0.584 2.403", "H -1.963 1.499 1.466"], "saddle 4": ["O -1.035 -1.150 0.950", "Si 0.419 -1.809 1.311", "Ge 1.785 -0.209 2.455", "Ge 1.444 -2.891 -0.573", "Ge 0.998 0.777 -2.518", "O 0.237 2.317 -0.293", "O -0.032 2.901 1.185", "F 0.109 -2.993 2.409", "O -2.452 1.640 -0.878", "O -2.058 -1.009 -1.454", "O -2.138 1.225 1.943", "H -1.758 0.356 1.693", "H 2.318 0.834 1.454", "H 0.984 0.519 3.553", "H 2.994 -0.910 3.108", "H 2.209 -4.140 -0.085", "H 0.386 -3.335 -1.603", "H 2.446 -1.948 -1.261", "H 2.423 0.382 -3.113", "H 0.512 1.646 -3.762", "H 0.253 -0.569 -2.953", "H 0.792 1.532 -0.100", "H -0.294 3.803 0.931", "H -2.283 -0.048 -1.350", "H -1.499 1.879 -0.857", "H -1.293 -1.003 -2.059", "H -1.416 -1.181 0.016", "H -1.405 1.858 1.771", "H -2.647 1.525 0.076"]}, "run_times": ["search by a learned potential (OrbMol-v2) plus a model of solvation (29 atoms): 1,043 s on 32 vCPUs (AMD EPYC).", "convergence of saddles, with the descents to their ends, by B3LYP-D4 in C-PCM water, in PySCF, 6 runs (29 atoms): 650 to 2,013 s each on 16 vCPUs (AMD EPYC, Intel Xeon).", "relaxation of the lowest candidates by B3LYP-D4 in C-PCM water, in PySCF, 5 runs (29 atoms): 650 to 1,038 s each on 16 vCPUs (AMD EPYC, Intel Xeon).", "vibrations by B3LYP-D4 in C-PCM water, in PySCF, 10 runs (29 atoms): 680 to 1,654 s each on 32 vCPUs (AMD EPYC, Intel Xeon).", "def2-TZVPD single points in PySCF, in four functionals in SMD water, and in ωB97M-V also in C-PCM and a vacuum, 11 runs (29 atoms): 693 to 1,302 s each on 8 vCPUs (AMD EPYC, Intel Xeon).", "search by a learned potential (OrbMol-v2) plus a model of solvation, 3 runs (14 to 16 atoms): 23 to 355 s each on 16 vCPUs (AMD EPYC).", "relaxation of the lowest candidates by B3LYP-D4 in C-PCM water, in PySCF, 2 runs (15 to 16 atoms): 36 to 422 s each on 8 vCPUs (AMD EPYC).", "vibrations by B3LYP-D4 in C-PCM water, in PySCF, 2 runs (15 to 16 atoms): 199 to 282 s each on 16 vCPUs (AMD EPYC, Intel Xeon).", "relaxation of the lowest candidates by B3LYP-D4 in C-PCM water, in PySCF, 3 runs (3 to 14 atoms): 17 to 152 s each on 4 vCPUs (AMD EPYC).", "vibrations by B3LYP-D4 in C-PCM water, in PySCF, 3 runs (3 to 14 atoms): 7 to 247 s each on 4 vCPUs (AMD EPYC).", "search by a learned potential (OrbMol-v2) plus a model of solvation, 2 runs (3 to 4 atoms): 10 to 60 s each on 4 vCPUs (AMD EPYC).", "def2-TZVPD single points in PySCF, in four functionals in SMD water, and in ωB97M-V also in C-PCM and a vacuum, 5 runs (3 to 16 atoms): 18 to 400 s each on 4 vCPUs (AMD EPYC)."]}